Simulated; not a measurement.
{"formula": "Y3Mg3Ir2Ag", "space_group": "P-62m", "property": "Mössbauer parameters", "of": {"nucleus": "193Ir"}, "method": {"name": "r²SCAN", "program": "dft", "known_error": "These runs use's own PAW data, which differ from the ground state's."}, "notes": ["Spin–orbit coupling is left out, which can move the gradients at and beside Ir. In our tests it moved some heavy elements' by next to nothing, and Bi's in Bi₂Se₃ by over half."], "structure": {"cell": {"a": 7.401, "c": 4.034}, "sites": [["Y", "3f", 0.4215, 0, 0], ["Mg", "3g", 0.7469, 0, 0.5], ["Ir", "2d", "1/3", "2/3", 0.5], ["Ag", "1a", 0, 0, 0]], "relaxed_in": "r²SCAN", "starting_structure": "a calculated one from the Open Quantum Materials Database"}, "values": {"sites": {"Ir": {"isomer_shift_mm_per_s": 2.03, "quadrupole_splitting_mm_per_s": 2.51, "Vzz_1e21_V_per_m2": 16.3, "asymmetry": 0, "Vzz_axis": "along c"}}}, "ground_state": {"method": "r²SCAN", "program": "dft", "energy_above_hull_meV_per_atom": 12, "magnetic_order": "none"}, "notes_on_the_results": {"notes": ["The parameters are for atoms at rest. Velocities are for the γ ray of 73 keV. The splitting has the sign of eQVzz, for the ground level's tabulated quadrupole moment Q of +751 mb (Stone, IAEA, INDC(NDS)-0833, 2021).", "By Löwdin's projections in the DFT code, Ir's d orbitals hold 8.39 electrons, and dxy + dx²−y² − (dxz + dyz)/2 − dz² is +0.02, with z along the axis of Vzz. These counts move charge from anions to cations, so they compare only between sites with like neighbours, and to about 0.03 electron. A positive imbalance makes Vzz more positive, but uneven p orbitals, which aren't counted, often outweigh it.", "The isomer shift is against Ir metal, from the density at the nucleus by a straight line that is fitted to the measured shifts of 7 sites. So few sites make the known error itself unsure, and five of them are complex ions, which we calculated in salts of our own choice."]}, "run_times": {"this_property": ["r²SCAN single point with electric field gradients (9 atoms, 2,420 k-points): 3.8 min on 4 vCPUs (Intel Xeon).", "r²SCAN single point with electric field gradients on a coarser k-mesh as a check (9 atoms, 1,296 k-points): 46 s on 4 vCPUs (Intel Xeon).", "r²SCAN single point (9 atoms, 588 k-points): 32 s on 4 vCPUs (AMD EPYC).", "Together these used 20 vCPU-minutes."]}}